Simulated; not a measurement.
{"formula": "CaMnO(BO3)", "space_group": "Pnma", "property": "band gap", "method": {"name": "HSE06, without phonons or spin–orbit coupling", "program": "dft", "known_error": "In our tests on 44 magnetic insulators of 3d metals, HSE06 missed the measured gap, mostly an edge of absorption, by 0.7 eV on average, and was usually too wide."}, "notes": ["The least direct gap is taken within one spin.", "Excitations within a partly filled d shell can absorb light far below this gap.", "Coordinates of k are in the reciprocal axes of the conventional cell.", "The remaining notes are on the crystal's structure and ground state.", "r²SCAN+U can choose the wrong magnetic order, or give one to a crystal that really has none."], "caution": "The crystal's structure or ground state is in some doubt; see the notes after the results.", "values": {"band_gap_eV": 3.46, "gap_type": "indirect", "valence_top_at": "Γ", "conduction_bottom_at": "zone-boundary point k = (0, 0.5, 0.5)", "least_direct_gap_eV": 3.55, "least_direct_gap_at": "Γ", "sizes_of_the_largest_moments_within_atomic_spheres_μB": {"Mn": 3.29}}, "structure": {"cell": {"a": 5.899, "b": 5.884, "c": 8.81}, "sites": [["Ca", "4c", 0.0264, 0.25, 0.341], ["Mn", "4a", 0, 0, 0], ["B", "4c", 0.1816, 0.25, 0.7303], ["O", "4c", 0.1472, 0.25, 0.0864], ["O", "4c", 0.2205, 0.25, 0.5759], ["O", "8d", 0.1608, 0.0443, 0.8058]], "relaxed_in": "r²SCAN+U (U = 1.7 eV on Mn)", "starting_structure": "a guess, made by putting other elements into another crystal's structure, and relaxing or resizing it with learned potentials"}, "ground_state": {"method": "r²SCAN+U", "program": "dft", "energy_above_hull_meV_per_atom": 0, "band_gap_eV": 1.94, "magnetic_order": "ferromagnetic", "kind_of_order_is_decided_in_this_method": false}, "notes_on_the_results": {"notes": ["Both edges belong to the majority spin.", "The remaining notes are on the crystal's structure and ground state.", "The magnetic order is undecided, since the lowest states are too close to rank with confidence.", "The gap depends on the order: in r²SCAN+U and on the same k-points, another state, with opposed spins and no net moment, has a gap that is 0.20 eV wider."]}, "run_times": {"this_property": ["HSE06 single point with band energies (28 atoms, 24 k-points, bands at 5 k-points, spin-polarised): 59 s on 16 vCPUs (AMD EPYC)."]}}